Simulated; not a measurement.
{"formula": "Ga4GeS7", "space_group": "Pc", "property": "Pockels effect", "method": {"name": "r²SCAN perturbation theory for χ⁽²⁾, the Raman tensors, the Born charges and the vibrations at Γ, in a clamped cell at 0 K and at low optical frequency", "program": "The DFT code, with our own scripts for combining those by Veithen, Gonze and Ghosez's formula", "known_error": "In our tests on ten bulk crystals with gaps over 1.5 eV in r²SCAN, a main entry was typically 16% from the measured one and 0.6 to 1.3 times it, but three or four times off against films of AlN and GaN, and other entries were rougher."}, "notes": ["r is in Voigt's notation, with x along a, y along b and z normal to both. Symmetry gives the entries that aren't listed, and all change sign in the inverted crystal.", "Each largest value is over all polarisations of the light and directions of the field. The field's sense, which isn't given, is the one that makes r positive, and its parts' signs follow that.", "A field E changes the refractive index n by −n³rE/2.", "A direction in square brackets is a lattice vector's.", "The electrons' and the ions' parts are given for the six largest entries only.", "The remaining notes are on the crystal's structure and ground state.", "The gap in r²SCAN is typically 20 to 30% too narrow, by our tests."], "structure": {"cell": {"a": 7.221, "b": 6.451, "c": 12.467, "beta": 107.14}, "sites": [["Ga", "2a", 0, 0.0748, 0], ["Ga", "2a", 0.2566, 0.4228, 0.5094], ["Ga", "2a", 0.3794, 0.2497, 0.2459], ["Ga", "2a", 0.5153, 0.0823, 0.0035], ["Ge", "2a", 0.8726, 0.3213, 0.223], ["S", "2a", 0.0976, 0.0572, 0.1937], ["S", "2a", 0.2206, 0.2492, 0.9305], ["S", "2a", 0.3569, 0.4192, 0.6951], ["S", "2a", 0.4866, 0.2566, 0.4415], ["S", "2a", 0.6151, 0.0608, 0.1971], ["S", "2a", 0.7324, 0.2665, 0.95], ["S", "2a", 0.9668, 0.2579, 0.4321]], "relaxed_in": "r²SCAN", "starting_structure": "a guess, made by putting other elements into another crystal's structure, and relaxing or resizing it with learned potentials"}, "values": {"largest_r_pm_per_V": 3.62, "largest_n3r_pm_per_V": 49.9, "largest_n3r_over_the_permittivity_along_the_field_pm_per_V": 3.54, "of_the_largest_r": {"light_polarised": "along [101]", "field": "at θ = 23° from z and φ = 0° from x", "electrons_part_pm_per_V": -0.6, "ions_part_pm_per_V": 4.22, "clamped_permittivity_along_the_field": 15.5, "vibrations_that_give_most": [{"frequency_cm-1": 70, "part_pm_per_V": 2.08, "kinetic_energy": "73% on S and 19% on Ge"}, {"frequency_cm-1": 44, "part_pm_per_V": 1.24, "kinetic_energy": "50% on Ga, 31% on S and 19% on Ge"}, {"frequency_cm-1": 68, "part_pm_per_V": 0.85, "kinetic_energy": "42% on S, 35% on Ge and 24% on Ga"}]}, "of_the_largest_n3r_over_the_permittivity": {"light_polarised": "at θ = 31° from z and φ = 0° from x", "field": "at θ = 60° from z and φ = 0° from x", "refractive_index": 2.388, "r_pm_per_V": 3.15, "electrons_part_pm_per_V": 0.18, "ions_part_pm_per_V": 2.97, "clamped_permittivity_along_the_field": 12.1, "vibrations_that_give_most": [{"frequency_cm-1": 70, "part_pm_per_V": 2.01, "kinetic_energy": "73% on S and 19% on Ge"}]}, "r_pm_per_V": {"r33": 3.54, "r51": 2.01, "r42": 0.69, "r13": 0.53, "r31": 0.35, "r23": 0.18, "r21": 0.08, "r53": 0.07, "r11": -0.01, "r62": 0.0}, "electrons_parts_pm_per_V": {"r33": -0.87, "r51": 0.68, "r42": 0.57, "r13": 0.7, "r31": -0.06, "r23": 0.64}, "ions_parts_pm_per_V": {"r33": 4.41, "r51": 1.33, "r42": 0.12, "r13": -0.17, "r31": 0.41, "r23": -0.47}, "refractive_indices_for_light_polarised": {"along b": 2.248, "at θ = 86° from z and φ = 0° from x": 2.365, "at θ = 4° from z and φ = 180° from x": 2.399}}, "ground_state": {"method": "r²SCAN", "program": "dft", "energy_above_hull_meV_per_atom": 7, "magnetic_order": "none"}, "notes_on_the_results": {"notes": ["The electrons' response keeps r²SCAN's own gap, which is about 2.7 eV on its k-mesh, though a mesh can miss the band edges. The cell is clamped, as above its acoustic resonances, so the part that a piezoelectric strain adds is left out.", "An assumed error of 0.06 eV/Å² in the force constants could change the largest r by about 0.50 pm/V.", "The product n³r is largest for about the same light and field as r."]}, "run_times": {"this_property": ["r²SCAN DFPT Raman tensors and χ⁽²⁾ with their ground state (24 atoms, 32 k-points, 90-point k-mesh for the density and further k-points of its own for the field's response): 9.7 min on 16 vCPUs (Intel Xeon).", "r²SCAN DFPT Γ-point phonons, permittivity and Born charges with their ground state (24 atoms, 36 k-points, further k-points of its own for the field's response): 1.7 min on 16 vCPUs (AMD EPYC).", "Together these used 3.0 vCPU-hours."]}}